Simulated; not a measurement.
{"material": "amorphous Hf₀.₆Zn₀.₄O₀.₉₇N₀.₄₂ on Si", "family": "amorphous insulators on silicon, germanium and other cubic channels", "design": {"channel": "Si", "host": "Hf", "guest": "Zn", "share": 0.4, "nitrogen": 0.3}, "what": "one cell of amorphous Hf₀.₆Zn₀.₄O₀.₉₇N₀.₄₂", "formula": "Hf29Zn19N20O47", "method": "Quenched from the melt with the learned potential PET-MAD, which also gave the vibrations, and relaxed with its cell in r²SCAN (our DFT code). The gap with vibrations is from one snapshot, so its difference from the gap at rest is noisy. A gap is at Γ. It passes over one filled level for every 20 anions, and up to as many empty ones that are spread over fewer than ten atoms. The optical permittivity is from r²SCAN in VASP.", "check_against_measurements": {"summary": "This method failed its check, against internal photoemission from one group on 12 channels and photoemission from seven groups on silicon. Between channels, a change in the insulator's conduction edge over the channel's valence edge was 0.68 eV off (root mean square), where 0.5 was allowed and predicting no change gives 0.70. A change of insulator was 0.69 eV off for electrons, against 0.64, and 0.87 for holes, against 0.92. Without silica, both were about twice as far off as predicting no change. Against internal photoemission, the conduction edges of insulators other than silica lay 0.5 eV too low on silicon, on average, and 0.5 eV too high on germanium. Barriers for holes were 0.7 eV too high on average, and Al₂O₃'s and HfO₂'s on silicon 0.9 to 2.3 eV too high. Nine of the alloy channels weren't compared, SiGe among them. The channel's gap, which the barrier for electrons subtracts, is unchecked, as are the density, the permittivity and the bonds.", "properties": {}}, "caveats": ["By our own rule, a cell is partly crystallised if its cations' strongest Bragg peak is over half a perfect crystal's. Glassy ones have 0.15 to 0.4 of it, and some lie between.", "The hybrid's gaps of these glasses can miss those of real films by about 2 eV either way. Silica's is 9.9 eV against a measured 8.9 (Afanas'ev and Stesmans, 2000)."], "quench_ps": 15.0, "partly_crystallised": false, "density_g_cm3": 8.36, "optical_permittivity_zz": 4.782, "gap_ev": {"r2scan": 2.768, "hse06": 3.675, "dielectric_dependent_pbe0": 4.07, "dielectric_dependent_pbe0_with_vibrations": 3.918}, "cations": {"Hf": {"anions_around": 6.138, "median_bond_angstrom": 2.132}, "Zn": {"anions_around": 3.684, "median_bond_angstrom": 1.969}}, "largest_force_left_ev_angstrom": 0.054, "structure_from_learned_potential": {"lattice_angstrom": [[11.393, 0.0, 0.0], [0.0, 11.393, 0.0], [0.0, 0.0, 11.393]], "sites_fractional": [["Hf", 0.1309, 0.0066, 0.7795], ["O", 0.2849, 0.3918, 0.2621], ["O", 0.4795, 0.7927, 0.5341], ["O", 0.7493, 0.7059, 0.7525], ["N", 0.699, 0.9879, 0.6597], ["O", 0.3198, 0.7136, 0.7434], ["Hf", 0.7836, 0.0065, 0.5018], ["Hf", 0.816, 0.3284, 0.5825], ["N", 0.1045, 0.3645, 0.7332], ["Zn", 0.7146, 0.0482, 0.2674], ["N", 0.3242, 0.6715, 0.2394], ["O", 0.8932, 0.6275, 0.4228], ["Zn", 0.6727, 0.1762, 0.9628], ["Zn", 0.1026, 0.4949, 0.9915], ["Zn", 0.5086, 0.1796, 0.1678], ["O", 0.9394, 0.9618, 0.0297], ["O", 0.8169, 0.784, 0.9711], ["Zn", 0.0243, 0.5099, 0.6878], ["O", 0.9851, 0.3218, 0.5208], ["O", 0.3281, 0.951, 0.7373], ["Hf", 0.6418, 0.7311, 0.9108], ["Hf", 0.9478, 0.3058, 0.83], ["N", 0.6276, 0.6589, 0.3571], ["O", 0.029, 0.6597, 0.6293], ["Hf", 0.8513, 0.041, 0.7677], ["Hf", 0.4573, 0.7106, 0.3711], ["O", 0.776, 0.4343, 0.437], ["N", 0.3152, 0.9796, 0.4953], ["O", 0.9994, 0.1249, 0.8366], ["N", 0.4285, 0.5252, 0.4305], ["O", 0.4533, 0.9925, 0.9394], ["N", 0.5375, 0.2604, 0.0191], ["Zn", 0.0107, 0.6838, 0.1866], ["O", 0.5007, 0.4866, 0.1205], ["Hf", 0.3941, 0.1548, 0.9352], ["Zn", 0.4586, 0.9913, 0.4025], ["O", 0.9531, 0.0478, 0.3753], ["N", 0.8499, 0.6248, 0.1964], ["O", 0.3426, 0.8123, 0.0482], ["Hf", 0.1189, 0.0066, 0.478], ["Hf", 0.238, 0.143, 0.2325], ["O", 0.1717, 0.8673, 0.8918], ["Zn", 0.3636, 0.5775, 0.8492], ["N", 0.7218, 0.0296, 0.9], ["N", 0.2695, 0.4876, 0.9634], ["N", 0.0847, 0.8242, 0.1402], ["Hf", 0.3922, 0.336, 0.4002], ["Hf", 0.0144, 0.8134, 0.9626], ["O", 0.9627, 0.8902, 0.791], ["O", 0.8288, 0.2111, 0.7203], ["Hf", 0.3423, 0.1014, 0.6267], ["Hf", 0.7869, 0.7387, 0.3392], ["Hf", 0.2598, 0.8487, 0.1963], ["Zn", 0.8322, 0.6098, 0.0275], ["O", 0.644, 0.3861, 0.6392], ["Hf", 0.7159, 0.5268, 0.7473], ["N", 0.691, 0.5447, 0.9299], ["O", 0.9384, 0.0081, 0.6032], ["Hf", 0.3041, 0.8179, 0.5968], ["Hf", 0.1551, 0.2945, 0.5687], ["Hf", 0.8886, 0.4885, 0.3075], ["O", 0.819, 0.8904, 0.234], ["Hf", 0.3672, 0.8323, 0.874], ["O", 0.4705, 0.6755, 0.9359], ["O", 0.7971, 0.2923, 0.9605], ["O", 0.7904, 0.1912, 0.4761], ["O", 0.256, 0.6924, 0.4768], ["N", 0.6238, 0.0325, 0.4071], ["O", 0.3896, 0.4567, 0.7299], ["N", 0.8685, 0.4456, 0.726], ["N", 0.1666, 0.12, 0.6333], ["O", 0.6182, 0.8237, 0.0584], ["N", 0.7893, 0.8233, 0.5116], ["O", 0.2934, 0.2355, 0.0783], ["O", 0.567, 0.3415, 0.3925], ["Zn", 0.9753, 0.2161, 0.3819], ["Hf", 0.9, 0.2714, 0.1142], ["N", 0.3589, 0.2683, 0.5589], ["Zn", 0.3443, 0.4021, 0.0929], ["Zn", 0.4086, 0.6337, 0.0943], ["Zn", 0.3457, 0.5261, 0.5838], ["O", 0.0048, 0.6331, 0.9811], ["O", 0.0721, 0.1379, 0.1484], ["Zn", 0.6261, 0.1968, 0.4222], ["Zn", 0.1351, 0.2146, 0.9951], ["O", 0.7696, 0.3896, 0.1721], ["O", 0.1356, 0.8862, 0.6324], ["O", 0.2279, 0.1222, 0.8837], ["O", 0.1624, 0.9808, 0.2963], ["O", 0.6116, 0.0426, 0.133], ["O", 0.2125, 0.448, 0.4926], ["O", 0.9703, 0.3358, 0.264], ["O", 0.0731, 0.566, 0.3041], ["Hf", 0.9574, 0.8178, 0.6119], ["Hf", 0.9929, 0.9827, 0.2056], ["O", 0.0331, 0.8408, 0.449], ["N", 0.4703, 0.1624, 0.7678], ["Zn", 0.0631, 0.6697, 0.4554], ["N", 0.0216, 0.342, 0.9948], ["Hf", 0.7603, 0.9369, 0.0567], ["O", 0.8355, 0.1097, 0.1621], ["Hf", 0.5782, 0.0086, 0.7911], ["Hf", 0.64, 0.4149, 0.0521], ["Zn", 0.2397, 0.3993, 0.8199], ["Hf", 0.6435, 0.7886, 0.6265], ["N", 0.5482, 0.8321, 0.7859], ["O", 0.6204, 0.6063, 0.609], ["O", 0.1602, 0.1863, 0.4003], ["O", 0.4372, 0.8672, 0.2847], ["Hf", 0.6122, 0.5084, 0.4613], ["Zn", 0.4853, 0.3148, 0.6839], ["O", 0.3235, 0.0159, 0.1476], ["Zn", 0.4857, 0.9222, 0.1166], ["Hf", 0.2447, 0.5454, 0.3378], ["O", 0.4071, 0.1833, 0.3003]]}, "structure_after_r2scan": {"lattice_angstrom": [[11.143, -0.103, 0.151], [-0.103, 11.552, 0.207], [0.151, 0.207, 11.503]], "sites_fractional": [["Hf", 0.1271, 0.0147, 0.7835], ["O", 0.2901, 0.3867, 0.2619], ["O", 0.4783, 0.7952, 0.537], ["O", 0.7591, 0.7091, 0.7475], ["N", 0.7005, 0.9848, 0.656], ["O", 0.3127, 0.7191, 0.753], ["Hf", 0.7894, 0.0037, 0.4931], ["Hf", 0.8134, 0.3318, 0.5844], ["N", 0.1068, 0.3629, 0.7312], ["Zn", 0.7086, 0.0388, 0.2632], ["N", 0.3205, 0.6697, 0.2453], ["O", 0.9329, 0.6317, 0.4043], ["Zn", 0.6704, 0.1741, 0.9483], ["Zn", 0.0998, 0.4955, 0.0007], ["Zn", 0.5091, 0.17, 0.16], ["O", 0.9411, 0.9622, 0.03], ["O", 0.8176, 0.7853, 0.9709], ["Zn", 0.0311, 0.5097, 0.6862], ["O", 0.9857, 0.3158, 0.5222], ["O", 0.3482, 0.9535, 0.732], ["Hf", 0.6414, 0.7308, 0.9108], ["Hf", 0.9434, 0.3054, 0.8318], ["N", 0.6301, 0.665, 0.3719], ["O", 0.027, 0.6651, 0.642], ["Hf", 0.8471, 0.047, 0.7581], ["Hf", 0.4502, 0.7086, 0.3796], ["O", 0.7859, 0.4497, 0.4437], ["N", 0.3135, 0.9833, 0.4959], ["O", 0.9943, 0.1301, 0.8318], ["N", 0.4285, 0.5195, 0.4274], ["O", 0.4503, 0.9916, 0.9366], ["N", 0.537, 0.2574, 0.0133], ["Zn", 0.0143, 0.6771, 0.182], ["O", 0.5009, 0.4806, 0.1198], ["Hf", 0.3953, 0.1525, 0.9327], ["Zn", 0.4585, 0.9876, 0.3993], ["O", 0.9438, 0.0443, 0.3724], ["N", 0.8411, 0.6251, 0.1991], ["O", 0.3366, 0.8157, 0.053], ["Hf", 0.1189, 0.0085, 0.4825], ["Hf", 0.2385, 0.1401, 0.2341], ["O", 0.1734, 0.8739, 0.8924], ["Zn", 0.3663, 0.5793, 0.8455], ["N", 0.7166, 0.0268, 0.8937], ["N", 0.2694, 0.4846, 0.9613], ["N", 0.08, 0.8271, 0.1455], ["Hf", 0.4073, 0.3349, 0.3899], ["Hf", 0.0135, 0.8161, 0.9674], ["O", 0.9601, 0.8997, 0.7963], ["O", 0.8185, 0.2165, 0.7255], ["Hf", 0.3483, 0.1051, 0.6196], ["Hf", 0.7972, 0.7363, 0.3417], ["Hf", 0.2574, 0.8484, 0.2025], ["Zn", 0.8266, 0.6122, 0.0333], ["O", 0.6422, 0.3945, 0.6382], ["Hf", 0.7205, 0.5332, 0.7469], ["N", 0.6916, 0.5464, 0.927], ["O", 0.9432, 0.0123, 0.6001], ["Hf", 0.3041, 0.8222, 0.6048], ["Hf", 0.1552, 0.2966, 0.5707], ["Hf", 0.8954, 0.4871, 0.3002], ["O", 0.814, 0.8876, 0.2352], ["Hf", 0.3631, 0.832, 0.8784], ["O", 0.464, 0.676, 0.9434], ["O", 0.7932, 0.2929, 0.9605], ["O", 0.7901, 0.1913, 0.4879], ["O", 0.2604, 0.699, 0.483], ["N", 0.6248, 0.0333, 0.4077], ["O", 0.3848, 0.4623, 0.7256], ["N", 0.8699, 0.4443, 0.723], ["N", 0.1717, 0.1228, 0.636], ["O", 0.6149, 0.8197, 0.0558], ["N", 0.7962, 0.8218, 0.5118], ["O", 0.2942, 0.2334, 0.0786], ["O", 0.5832, 0.3447, 0.3933], ["Zn", 0.971, 0.2116, 0.3884], ["Hf", 0.8961, 0.2685, 0.1158], ["N", 0.3573, 0.2766, 0.5509], ["Zn", 0.3461, 0.397, 0.0858], ["Zn", 0.4085, 0.6297, 0.1028], ["Zn", 0.337, 0.5168, 0.5762], ["O", 0.008, 0.6374, 0.9904], ["O", 0.0719, 0.1382, 0.1502], ["Zn", 0.6344, 0.196, 0.4179], ["Zn", 0.1364, 0.2174, 0.9978], ["O", 0.7693, 0.3903, 0.1657], ["O", 0.1372, 0.892, 0.6449], ["O", 0.2247, 0.122, 0.8882], ["O", 0.1592, 0.9799, 0.2982], ["O", 0.6094, 0.0338, 0.13], ["O", 0.1888, 0.465, 0.4934], ["O", 0.9561, 0.3242, 0.2665], ["O", 0.077, 0.5322, 0.2497], ["Hf", 0.9563, 0.8201, 0.627], ["Hf", 0.9896, 0.9826, 0.205], ["O", 0.0405, 0.8455, 0.4642], ["N", 0.4698, 0.1655, 0.7639], ["Zn", 0.0816, 0.6807, 0.4733], ["N", 0.0206, 0.3405, 0.9929], ["Hf", 0.7574, 0.9378, 0.0511], ["O", 0.8323, 0.1043, 0.1542], ["Hf", 0.5725, 0.0042, 0.7838], ["Hf", 0.641, 0.4102, 0.0471], ["Zn", 0.2346, 0.3998, 0.8255], ["Hf", 0.6435, 0.7876, 0.6253], ["N", 0.5496, 0.8276, 0.7872], ["O", 0.6168, 0.6093, 0.6158], ["O", 0.1564, 0.182, 0.3999], ["O", 0.4357, 0.8632, 0.2889], ["Hf", 0.613, 0.511, 0.4702], ["Zn", 0.4791, 0.3205, 0.684], ["O", 0.3288, 0.0168, 0.1514], ["Zn", 0.4823, 0.9157, 0.1132], ["Hf", 0.2336, 0.5311, 0.3277], ["O", 0.4128, 0.1828, 0.2974]]}, "run_times": ["r²SCAN and HSE06 on the channel's crystal in our DFT code (8 atoms): 26 s on 16 vCPUs (Intel Xeon).", "melt, quench and vibrations of the glass with PET-MAD, 6 runs (115 atoms): 2,425 to 2,630 s each on 4 vCPUs (AMD EPYC).", "r²SCAN relaxation of the glass in our DFT code, 6 runs (115 atoms): 299 to 652 s each on 16 vCPUs (AMD EPYC, Intel Xeon).", "levels of the glass in our DFT code, once with HSE06 and twice with dielectric-dependent PBE0, 6 runs (115 atoms): 598 to 2,088 s each on 16 vCPUs (AMD EPYC, Intel Xeon).", "melt and quench of the insulator on the channel with PET-MAD, 10 runs (229 atoms): 528 to 1,390 s each on 16 vCPUs (AMD EPYC, Intel Xeon).", "r²SCAN relaxation of the stack in our DFT code, 10 runs (229 atoms): 184 to 527 s each on 16 vCPUs (AMD EPYC, Intel Xeon)."]}